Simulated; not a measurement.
{"formula": "Li2GdScF8", "space_group": "I-4", "property": "relaxed structure and formation energy", "method": {"name": "r²SCAN", "program": "dft", "known_error": "On oxides and halides in our tests, it missed measured formation enthalpies by 0.07 eV per atom and volumes by 1% on average. Its competing phases and elements may have used any of our builds. Put on one zero, their energies agreed within 0.13 meV per atom in nine of ten, but about one magnetic run in fifty ended in another state."}, "notes": ["A learned potential took the relaxation's first steps, and DFT finished it. No distortion of lower symmetry was looked for, except any that an order of spins or orbitals brings, so the crystal may be unstable against one.", "The hull is built from a list of measured and predicted phases of these elements, in the same method. Most of those were relaxed by a learned potential and then loosely by DFT, which in a few left the potential's cell as it was.", "In our tests the cohesive energies of 22 transition metals missed by 0.4 eV per atom on average, and a compound carries its elements' errors in proportion.", "A label such as Li1 counts that element's sites, in the structure's order.", "Our list of phases has no other structure of this formula, so none was compared.", "The gap of a halide in r²SCAN is typically 25 to 35% too narrow, by our tests.", "r²SCAN can choose the wrong magnetic order, or give one to a crystal that really has none."], "caution": "Some of these results are doubtful; see the notes after them.", "structure": {"cell": {"a": 5.097, "c": 10.493}, "sites": [["Li", "2a", 0, 0, 0], ["Li", "2c", 0, 0.5, 0.25], ["Gd", "2b", 0, 0, 0.5], ["Sc", "2d", 0, 0.5, 0.75], ["F", "8g", 0.1528, 0.2844, 0.9146], ["F", "8g", 0.182, 0.7854, 0.3237]], "relaxed_in": "r²SCAN", "before_relaxation": {"source": "a calculated one from the Alexandria database", "space_group": "I-4", "cell": {"a": 5.178, "c": 10.608}, "sites": [["Li", "2a", 0, 0, 0], ["Li", "2c", 0, 0.5, 0.25], ["Gd", "2b", 0, 0, 0.5], ["Sc", "2d", 0, 0.5, 0.75], ["F", "8g", 0.1565, 0.2858, 0.9146], ["F", "8g", 0.185, 0.7864, 0.3244]]}}, "values": {"formation_energy_eV_per_atom": -3.943, "energy_above_hull_meV_per_atom": 8, "cohesive_energy_eV_per_atom": 5.46, "band_gap_eV": 6.46, "gap_is_direct": false, "least_direct_gap_eV": 6.71, "density_g_per_cm3": 4.48, "volume_Å3_per_atom": 11.36, "magnetic_order": "ferromagnetic", "kind_of_order_is_decided_in_this_method": false, "net_moment_μB_per_formula_unit": 7.0, "dimensions_of_bonding": 3, "is_polar": false, "nearest_neighbours_Å": {"Li–F": 1.87, "Sc–F": 2.1, "Gd–F": 2.27}, "neighbours": {"Li1": "4 F at 1.87 Å [LiF₄ tetrahedron, angles 103 to 123°]", "Li2": "4 F at 1.89 Å [LiF₄, with angles of 100 and 132°]", "Gd": "8 F (4 at 2.27 and 4 at 2.34 Å) [GdF₈ triangular dodecahedron]", "Sc": "8 F (4 at 2.10 and 4 at 2.19 Å) [ScF₈ triangular dodecahedron]", "F1": "1 Li at 1.87 Å, 1 Sc at 2.19 Å and 1 Gd at 2.27 Å", "F2": "1 Li at 1.89 Å, 1 Sc at 2.10 Å and 1 Gd at 2.34 Å"}, "shortest_distances_of_other_pairs_Å": {"Li–Gd": 3.6, "Li–Sc": 3.6, "Li–Li": 3.66, "Gd–Sc": 3.66}, "lowest_mixture_of_other_formulas": [{"formula": "LiScF4", "space_group": "I4_1/a", "share_of_atoms": 0.5, "formation_energy_eV_per_atom": -3.904, "structure_is_from": "the Materials Project"}, {"formula": "GdF3", "space_group": "Pnma", "share_of_atoms": 0.333, "formation_energy_eV_per_atom": -4.412, "structure_is_by_analogy": true}, {"formula": "LiF", "space_group": "Fm-3m", "share_of_atoms": 0.167, "formation_energy_eV_per_atom": -3.171, "structure_is_from": "the Materials Project"}], "energy_above_that_mixture_meV_per_atom": 8}, "notes_on_the_results": {"notes": ["The lowest orders that were compared lie within 1 meV per magnetic atom of each other, so in this method the crystal would order only below about 10 K, if at all, unless other pairs of spins couple more strongly.", "Through its 4 F, each Li shares corners with 4 Gd and 4 Sc. Through its 8 F, Gd shares edges with 4 Sc, and corners with 8 Li. Through its 8 F, Sc shares edges with 4 Gd, and corners with 8 Li.", "The formation energy is relative to bcc Li, ferromagnetic hcp Gd, hcp Sc (ferromagnetic in r²SCAN, unlike the real metal; the moments lower that metal by about 40 meV per Sc atom) and F₂ molecules.", "The magnetic order is undecided, since the lowest states are too close to rank with confidence.", "The gap depends on the order: in r²SCAN and on the same k-points, another state, with opposed spins and no net moment, has a gap that is 0.06 eV wider.", "The band gap runs from the top of the valence bands at a point near k = (0.24, 0.29, 1) in the majority spin to the bottom of the conduction bands at the zone-boundary point k = (0.5, 0.5, 0) in the other. The least direct gap within one spin lies at a point near k = (0.25, 0.29, 1). Here k is in the reciprocal axes of the conventional cell."]}, "run_times": {"relaxation_and_ground_state": ["The learned potential PET-OMat, first guess at the structure, which DFT may not use (12 atoms): 10 s on 4 vCPUs (AMD EPYC).", "r²SCAN single point, 6 runs (spin-polarised): from 13 s (12 atoms, 75 k-points) to 42 s (12 atoms, 300 k-points) on 4 vCPUs (Intel Xeon), summing to 2.7 min.", "r²SCAN single point, 2 runs (24 atoms, spin-polarised): 12 s (32 k-points, light settings) and 31 s (144 k-points) on 16 vCPUs (Intel Xeon).", "r²SCAN relaxation (12 atoms, 75 k-points, spin-polarised, 5 steps): 8 s on 16 vCPUs (Intel Xeon).", "r²SCAN single point with band energies, 3 runs (12 atoms, 288 k-points, spin-polarised): from 6 s (bands at 25 k-points) to 22 s (bands at 81 k-points) on 16 vCPUs, summing to 39 s.", "Together these used 35 vCPU-minutes."]}}